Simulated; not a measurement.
{"formula": "ZnGa2TeSe3", "space_group": "P1", "property": "Raman spectrum", "method": {"name": "harmonic modes at Γ, from force constants by displacements in r²SCAN+rVV10, and Born charges and Raman tensors by perturbation theory in r²SCAN, with Placzek's formula for a powder's areas at 532 nm and 300 K, off resonance", "program": "The DFT code, with our own scripts for the modes, their symmetries and their areas", "known_error": "In our tests on 40 insulators, half of 110 measured Raman lines were met within 1.4%, and nine in ten within 7%; the line of largest area was the one that is measured strongest in 8 of 10 crystals (whose spectra we took from memory), and no efficiency was set against a measured one."}, "notes": ["Strongest means of largest area. Widths aren't calculated, and a narrow line may stand taller.", "Only a few kinds of bond are examined in naming a mode's motion, so it may also stretch others.", "Stability away from Γ wasn't calculated.", "The values leave out spin–orbit coupling.", "The remaining notes are on the crystal's structure and ground state.", "The gap in r²SCAN+rVV10 is typically 20 to 30% too narrow, by our tests.", "With spin–orbit coupling a gap in r²SCAN+rVV10 is usually too narrow, so it needn't be nearer the real one than the gap without."], "caution": "Some of these results are doubtful; see the notes after them.", "values": {"lines_allowed_by_symmetry": 18, "strongest_line_cm-1": 136, "strongest_line_percent_of_area": 42, "strongest_line_efficiency_1e-9_per_cm_per_sr": 3600, "total_efficiency_1e-9_per_cm_per_sr": 8500, "lines": [{"frequency_cm-1": 73, "symmetry": "A", "area_percent_of_strongest": 10, "kinetic_energy_and_motion": "Se 33%, Te 29%, Zn 22%"}, {"frequency_cm-1": 78, "symmetry": "A", "area_percent_of_strongest": 10, "kinetic_energy_and_motion": "Se 48%, Zn 21%, Ga 18%"}, {"frequency_cm-1": 87, "symmetry": "A", "area_percent_of_strongest": 4, "kinetic_energy_and_motion": "Zn 34%, Ga 26%, Se 24%"}, {"frequency_cm-1": 94, "symmetry": "A", "area_percent_of_strongest": 9, "kinetic_energy_and_motion": "Ga 35%, Te 31%, Se 26%"}, {"frequency_cm-1": 102, "symmetry": "A", "area_percent_of_strongest": 14, "kinetic_energy_and_motion": "Se 49%, Ga 34%"}, {"frequency_cm-1": 119, "symmetry": "A", "area_percent_of_strongest": 37, "kinetic_energy_and_motion": "Se 50%, Ga 30%, Te 19%"}, {"frequency_cm-1": 136, "symmetry": "A", "area_percent_of_strongest": 100, "kinetic_energy_and_motion": "Se 84%"}, {"frequency_cm-1": 168, "symmetry": "A", "area_percent_of_strongest": 19, "kinetic_energy_and_motion": "Se 42%, Te 39%, Zn 18%"}, {"frequency_cm-1": 185, "symmetry": "A", "area_percent_of_strongest": 8, "kinetic_energy_and_motion": "Se 41%, Te 25%, Zn 24%"}, {"frequency_cm-1": 187, "symmetry": "A", "area_percent_of_strongest": 7, "kinetic_energy_and_motion": "Se 52%, Zn 29%; stretches Zn–Se"}, {"frequency_cm-1": 194, "symmetry": "A", "area_percent_of_strongest": 5, "kinetic_energy_and_motion": "Se 48%, Zn 45%; stretches Zn–Se"}, {"frequency_cm-1": 212, "symmetry": "A", "area_percent_of_strongest": 3, "kinetic_energy_and_motion": "Se 48%, Zn 34%; stretches Zn–Se"}, {"frequency_cm-1": 215, "symmetry": "A", "area_percent_of_strongest": 5, "kinetic_energy_and_motion": "Ga 43%, Se 37%"}, {"frequency_cm-1": 223, "symmetry": "A", "area_percent_of_strongest": 2, "kinetic_energy_and_motion": "Ga 56%, Se 32%; stretches Ga–Se"}, {"frequency_cm-1": 231, "symmetry": "A", "area_percent_of_strongest": 2, "kinetic_energy_and_motion": "Ga 51%, Se 48%; stretches Ga–Se"}, {"frequency_cm-1": 240, "symmetry": "A", "area_percent_of_strongest": 2, "kinetic_energy_and_motion": "Ga 60%, Se 36%; stretches Ga–Se"}, {"frequency_cm-1": 242, "symmetry": "A", "area_percent_of_strongest": 1, "kinetic_energy_and_motion": "Ga 61%, Se 39%; stretches Ga–Se"}, {"frequency_cm-1": 248, "symmetry": "A", "area_percent_of_strongest": 1, "kinetic_energy_and_motion": "Ga 59%, Se 38%; stretches Ga–Se"}], "optical_modes_by_where_symmetry_allows_them": {"Raman and infrared": "18A"}, "mean_electronic_permittivity": 7.42}, "structure": {"cell": {"a": 5.637, "b": 5.667, "c": 6.764, "alpha": 113.46, "beta": 113.7, "gamma": 91.03}, "sites": [["Zn", "1a", 0, 0, 0], ["Ga", "1a", 0.5183, 0.486, 0.0026], ["Ga", "1a", 0.7764, 0.2599, 0.5149], ["Te", "1a", 0.3804, 0.8599, 0.284], ["Se", "1a", 0.1441, 0.1124, 0.7433], ["Se", "1a", 0.6214, 0.6186, 0.7418], ["Se", "1a", 0.9036, 0.3896, 0.2647]], "relaxed_in": "r²SCAN+rVV10", "starting_structure": "a calculated one from the Open Quantum Materials Database"}, "ground_state": {"method": "r²SCAN+rVV10", "program": "dft", "energy_above_hull_meV_per_atom": 13, "magnetic_order": "none"}, "notes_on_the_results": {"notes": ["In the vibration at 136 cm⁻¹, with the largest move of an atom taken as 0.1 Å, the first-order changes of length include +0.02 to +0.03 Å for Ga–Se (2.42 to 2.43 Å long), +0.03 to +0.04 Å for Zn–Se (2.46 to 2.47 Å long), +0.02 to +0.04 Å for Ga–Te (2.60 Å long) and +0.04 Å for Zn–Te (2.62 Å long).", "For the three strongest lines, the sites with at least 15% of the kinetic energy are: Se1 (36%) and Se2 (35%) in the A line at 136 cm⁻¹; Se3 (38%), Ga2 (28%) and Te (19%) in the A line at 119 cm⁻¹; Te (39%), Zn (18%) and Se1 (16%) in the A line at 168 cm⁻¹. An element's sites are numbered in the structure's order.", "With a least direct gap of only 1.73 eV in r²SCAN+rVV10, the Raman strengths are rough, and in our test a gap of 1.2 eV gave ZnO the wrong strongest line. They grow fast as a gap narrows, so any error in the gap shows in them, and a laser of 2.33 eV that is near the real gap, or above it, gives other strengths, by resonance.", "Polar modes are given at their transverse frequencies, with only the Raman area that is scattered within about 15 cm⁻¹ of those. Their longitudinal and oblique waves scatter at other frequencies, up to 268 cm⁻¹, and are left out of the lines, the total and the shares."]}, "run_times": {"this_property": ["r²SCAN+rVV10 finite-difference Γ-point phonons with their ground state (7 atoms, 100 k-points): 4.4 min on 16 vCPUs (AMD EPYC).", "r²SCAN DFPT permittivity and Born charges with their ground state (7 atoms, 100 k-points, 294-point k-mesh for the density and further k-points of its own for the field's response): 98 s on 16 vCPUs (AMD EPYC).", "r²SCAN DFPT Raman tensors and χ⁽²⁾ with their ground state (7 atoms, 4×4×4 k-mesh, 504-point k-mesh for the density and further k-points of its own for the field's response): 8.4 min on 16 vCPUs (AMD EPYC).", "Together these used 3.8 vCPU-hours."]}}